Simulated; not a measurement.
{"material": "β-Al₀.₅Ga₁.₅O₃/β-Al₁.₅Ga₀.₅O₃ on β-Al₁.₂₅Ga₀.₇₅O₃(010)", "family": "junctions of β-Ga₂O₃'s alloys", "design": {"substrate": "beta-Al1.25Ga0.75O3", "face": "010", "first": "beta-Al0.5Ga1.5O3", "second": "beta-Al1.5Ga0.5O3"}, "junction": "β-Al₀.₅Ga₁.₅O₃/β-Al₁.₅Ga₀.₅O₃ on β-Al₁.₂₅Ga₀.₇₅O₃(010)", "structure": "β-gallia", "substrate": "β-Al₁.₂₅Ga₀.₇₅O₃", "face": "(010)", "method": {"program": "dft", "version": "0.2.0 for most permittivities and relaxations of superlattices", "settings": "PAW at 520 eV. Each layer is relaxed in r²SCAN as a strained bulk crystal. Its band edges are those of a dielectric-dependent hybrid, which is PBE0 with its share of exact exchange set once to the inverse of the layer's electronic permittivity in r²SCAN. r²SCAN adds the shifts from a finer k-mesh and from spin–orbit coupling. The potentials at the atoms of an r²SCAN superlattice line up the two layers, whose middles are held while the interfaces relax, and the barriers are the mean of its two interfaces'."}, "check_against_measurements": {"summary": "The barrier for electrons was compared with 10 measured junctions of β-(Al,Ga)₂O₃ on β-Ga₂O₃ (Bhuiyan et al., 2020, 2021 and 2023; Wakabayashi et al., 2018), each a valence offset from photoemission plus measured gaps, with up to 52% Al, which was rounded to eighths. Its mean error was 0.07 eV in a value and 0.12 eV in a change between two junctions, but nine of the ten come from one laboratory and are uncertain by 0.15 to 0.2 eV, and four are on (100), which isn't offered here since its calculated value depends by up to 0.2 eV on where the alloy's cell is cut. The barrier for holes, on which the type of alignment rests, failed its check, and the face's effect, alloys with In or more Al, other substrates and the gaps are unchecked.", "properties": {"barrier for electrons": {"bar": "met", "least_change_taken_as_resolved": "0.2 eV"}}, "failed": {"barrier for holes": "an error in a change of 0.133 eV, against a bar of 0.06 and 0.125 for predicting no change"}}, "warnings": "An alloy is one small ordered cell, the interfaces are undoped, and the atoms don't vibrate. Whether a layer could be grown, or would relax its strain, separate or take another structure, is untested.", "definitions": "The barrier for electrons is the second layer's conduction edge less the first's, and that for holes is the first's valence edge less the second's. Of the four methods, the last is the result, and the only one that the check against measurements speaks of. The substrate only sets the lattice in the plane. Strain is positive under tension, against a lattice that in an alloy is interpolated linearly between calculated ones.", "barriers_from_the_first_layer_into_the_second_eV": {"r²SCAN": {"electrons": 0.978, "holes": -0.067}, "HSE06": {"electrons": 0.93, "holes": -0.022}, "dielectric-dependent hybrid": {"electrons": 1.066, "holes": 0.228}, "that hybrid with spin–orbit coupling": {"electrons": 1.066, "holes": 0.228}}, "calculated_alignment": "straddling (type I)", "layers": [{"material": "β-Al₀.₅Ga₁.₅O₃", "is_an_ordered_model_of_an_alloy": true, "strains_along_the_cell_vectors_in_the_plane_percent": [-1.23, -1.38], "principal_strains_in_the_plane_percent": [-1.43, -1.21], "strain_along_the_growth_percent": 0.42, "mean_bonds_A": {"Al–O": 1.93, "Ga–O": 1.977, "Ga–O in tetrahedra": 1.833}, "electronic_permittivity_r2scan": 3.53, "share_of_exact_exchange": 0.283, "orbitals_of_the_edges_r2scan": {"valence": {"O 2p": 0.984, "Ga 3d": 0.012}, "conduction": {"O 2s": 0.314, "O 2p": 0.047, "Al 3s": 0.074, "Ga 4s": 0.558, "Ga 4p": 0.008}}, "gap_eV": {"r²SCAN": 3.501, "HSE06": 4.638, "dielectric-dependent hybrid": 5.708, "that hybrid with spin–orbit coupling": 5.708}, "structure_before_relaxing_A": {"symbols": ["O", "O", "O", "O", "O", "O", "O", "O", "O", "O", "O", "O", "Al", "Al", "Ga", "Ga", "Ga", "Ga", "Ga", "Ga"], "cell": [[5.69, 0.0, 0.0], [-2.888699, 11.621361, 0.0], [0.0, 0.0, 3.031124]], "positions": [[0.149265, 1.917525, 0.0], [2.703725, 2.010496, 0.0], [0.029535, 5.764195, 0.0], [2.771766, 5.857166, 0.0], [0.097576, 9.610866, 0.0], [2.652036, 9.703837, 0.0], [4.216115, 0.046485, 1.515562], [1.541925, 3.800185, 1.515562], [4.096386, 3.893156, 1.515562], [-1.295085, 7.728205, 1.515562], [1.259375, 7.821176, 1.515562], [-1.414815, 11.574876, 1.515562], [2.921182, 3.951263, 0.0], [-0.119882, 7.670099, 0.0], [1.324468, 1.859418, 1.515562], [1.476833, 9.761944, 1.515562], [4.263567, 1.045923, 0.0], [-1.462266, 10.575439, 0.0], [-0.017917, 4.764758, 1.515562], [2.819217, 6.856603, 1.515562]]}, "structure_after_relaxing_A": {"symbols": ["O", "O", "O", "O", "O", "O", "O", "O", "O", "O", "O", "O", "Al", "Al", "Ga", "Ga", "Ga", "Ga", "Ga", "Ga"], "cell": [[5.69, 0.0, 0.0], [-2.888699, 11.621361, 0.0], [0.0, 0.0, 3.019734]], "positions": [[0.138224, 1.970981, -0.0], [2.715128, 2.075126, 0.0], [0.010357, 5.813439, 0.0], [2.790944, 5.807923, 0.0], [0.086173, 9.546236, 0.0], [2.663077, 9.65038, 0.0], [4.220943, 0.028888, 1.509867], [1.580985, 3.848934, 1.509867], [4.058752, 3.914567, 1.509867], [-1.257451, 7.706794, 1.509867], [1.220315, 7.772428, 1.509867], [-1.419642, 11.592473, 1.509867], [2.919963, 3.978057, 0.0], [-0.118663, 7.643304, 0.0], [1.334558, 1.887987, 1.509867], [1.466742, 9.733375, 1.509867], [4.256907, 1.063192, -0.0], [-1.455606, 10.558169, 0.0], [-0.026988, 4.777971, 1.509867], [2.828288, 6.84339, 1.509867]]}}, {"material": "β-Al₁.₅Ga₀.₅O₃", "is_an_ordered_model_of_an_alloy": true, "strains_along_the_cell_vectors_in_the_plane_percent": [0.41, 0.47], "principal_strains_in_the_plane_percent": [0.4, 0.49], "strain_along_the_growth_percent": -0.61, "mean_bonds_A": {"Al–O": 1.93, "Al–O in tetrahedra": 1.773, "Ga–O in tetrahedra": 1.839}, "electronic_permittivity_r2scan": 3.16, "share_of_exact_exchange": 0.317, "orbitals_of_the_edges_r2scan": {"valence": {"O 2p": 0.98, "Al 3p": 0.01}, "conduction": {"O 2s": 0.297, "O 2p": 0.087, "Al 3s": 0.255, "Al 3p": 0.016, "Ga 4s": 0.34, "Ga 4p": 0.005}}, "gap_eV": {"r²SCAN": 4.413, "HSE06": 5.546, "dielectric-dependent hybrid": 7.002, "that hybrid with spin–orbit coupling": 7.003}, "structure_before_relaxing_A": {"symbols": ["O", "O", "O", "O", "O", "O", "O", "O", "O", "O", "O", "O", "Al", "Al", "Al", "Al", "Al", "Al", "Ga", "Ga"], "cell": [[5.69, 0.0, 0.0], [-2.888699, 11.621361, 0.0], [0.0, 0.0, 2.934183]], "positions": [[0.149265, 1.917525, 0.0], [2.703725, 2.010496, 0.0], [0.029535, 5.764195, 0.0], [2.771766, 5.857166, 0.0], [0.097576, 9.610866, 0.0], [2.652036, 9.703837, 0.0], [4.216115, 0.046485, 1.467092], [1.541925, 3.800185, 1.467092], [4.096386, 3.893156, 1.467092], [-1.295085, 7.728205, 1.467092], [1.259375, 7.821176, 1.467092], [-1.414815, 11.574876, 1.467092], [2.921182, 3.951263, 0.0], [-0.119882, 7.670099, 0.0], [1.324468, 1.859418, 1.467092], [1.476833, 9.761944, 1.467092], [4.263567, 1.045923, 0.0], [-1.462266, 10.575439, 0.0], [-0.017917, 4.764758, 1.467092], [2.819217, 6.856603, 1.467092]]}, "structure_after_relaxing_A": {"symbols": ["O", "O", "O", "O", "O", "O", "O", "O", "O", "O", "O", "O", "Al", "Al", "Al", "Al", "Al", "Al", "Ga", "Ga"], "cell": [[5.69, 0.0, 0.0], [-2.888699, 11.621361, 0.0], [0.0, 0.0, 2.924067]], "positions": [[0.164931, 1.830155, 0.0], [2.722509, 1.979024, 0.0], [0.031636, 5.846595, 0.0], [2.769665, 5.774766, 0.0], [0.078792, 9.642337, 0.0], [2.636369, 9.791207, 0.0], [4.213807, 0.07129, 1.462034], [1.549277, 3.73314, 1.462034], [4.065857, 3.868992, 1.462034], [-1.264556, 7.75237, 1.462034], [1.252024, 7.888222, 1.462034], [-1.412506, 11.550071, 1.462034], [2.890907, 3.911079, 0.0], [-0.089606, 7.710282, 0.0], [1.346047, 1.796006, 1.462034], [1.455253, 9.825356, 1.462034], [4.271743, 1.048591, 0.0], [-1.470443, 10.57277, -0.0], [-0.021691, 4.749817, 1.462034], [2.822992, 6.871544, 1.462034]]}}], "superlattice": {"thicknesses_A": {"β-Al₀.₅Ga₁.₅O₃": 10.6, "β-Al₁.₅Ga₀.₅O₃": 10.2}, "atoms_held": [2, 5, 9, 12, 16, 19, 22, 25, 29, 32, 36, 39, 44, 47, 50, 53, 58, 61, 64, 67, 71, 74, 78, 81, 85, 88, 93, 96, 100, 103, 107, 110, 113, 116, 121, 124, 127, 130, 135, 138], "structure_before_relaxing_A": {"symbols": ["O", "O", "O", "O", "O", "O", "O", "O", "O", "O", "O", "O", "O", "O", "O", "O", "O", "O", "O", "O", "O", "O", "O", "O", "O", "O", "O", "O", "O", "O", "O", "O", "O", "O", "O", "O", "O", "O", "O", "O", "O", "O", "Al", "Al", "Al", "Al", "Al", "Al", "Al", "Ga", "Ga", "Ga", "Ga", "Ga", "Ga", "Ga", "Ga", "Ga", "Ga", "Ga", "Ga", "Ga", "Ga", "Ga", "Ga", "Ga", "Ga", "Ga", "Ga", "Ga", "O", "O", "O", "O", "O", "O", "O", "O", "O", "O", "O", "O", "O", "O", "O", "O", "O", "O", "O", "O", "O", "O", "O", "O", "O", "O", "O", "O", "O", "O", "O", "O", "O", "O", "O", "O", "O", "O", "O", "O", "O", "O", "Al", "Al", "Al", "Al", "Al", "Al", "Al", "Al", "Al", "Al", "Al", "Al", "Al", "Al", "Al", "Al", "Al", "Al", "Al", "Al", "Al", "Ga", "Ga", "Ga", "Ga", "Ga", "Ga", "Ga"], "cell": [[5.69, 0.0, 0.0], [-2.888699, 11.621361, 0.0], [0.0, 0.0, 20.803304]], "positions": [[0.138224, 1.970981, 0.0], [0.138224, 1.970981, 3.019734], [0.138224, 1.970981, 6.039468], [0.138224, 1.970981, 9.059202], [2.715128, 2.075126, 3.019734], [2.715128, 2.075126, 6.039468], [2.715128, 2.075126, 9.059202], [0.010357, 5.813439, 0.0], [0.010357, 5.813439, 3.019734], [0.010357, 5.813439, 6.039468], [0.010357, 5.813439, 9.059202], [2.790944, 5.807923, 3.019734], [2.790944, 5.807923, 6.039468], [2.790944, 5.807923, 9.059202], [0.086173, 9.546236, 0.0], [0.086173, 9.546236, 3.019734], [0.086173, 9.546236, 6.039468], [0.086173, 9.546236, 9.059202], [2.663077, 9.65038, 3.019734], [2.663077, 9.65038, 6.039468], [2.663077, 9.65038, 9.059202], [4.220943, 0.028888, 1.509867], [4.220943, 0.028888, 4.529601], [4.220943, 0.028888, 7.549335], [1.580985, 3.848934, 1.509867], [1.580985, 3.848934, 4.529601], [1.580985, 3.848934, 7.549335], [1.580985, 3.848934, 10.569069], [4.058752, 3.914567, 1.509867], [4.058752, 3.914567, 4.529601], [4.058752, 3.914567, 7.549335], [-1.257451, 7.706794, 1.509867], [-1.257451, 7.706794, 4.529601], [-1.257451, 7.706794, 7.549335], [-1.257451, 7.706794, 10.569069], [1.220315, 7.772428, 1.509867], [1.220315, 7.772428, 4.529601], [1.220315, 7.772428, 7.549335], [-1.419642, 11.592473, 1.509867], [-1.419642, 11.592473, 4.529601], [-1.419642, 11.592473, 7.549335], [-1.419642, 11.592473, 10.569069], [2.919963, 3.978057, 0.0], [2.919963, 3.978057, 3.019734], [2.919963, 3.978057, 6.039468], [2.919963, 3.978057, 9.059202], [-0.118663, 7.643304, 3.019734], [-0.118663, 7.643304, 6.039468], [-0.118663, 7.643304, 9.059202], [1.334558, 1.887987, 1.509867], [1.334558, 1.887987, 4.529601], [1.334558, 1.887987, 7.549335], [1.466742, 9.733375, 1.509867], [1.466742, 9.733375, 4.529601], [1.466742, 9.733375, 7.549335], [1.466742, 9.733375, 10.569069], [4.256907, 1.063192, 0.0], [4.256907, 1.063192, 3.019734], [4.256907, 1.063192, 6.039468], [4.256907, 1.063192, 9.059202], [-1.455606, 10.558169, 3.019734], [-1.455606, 10.558169, 6.039468], [-1.455606, 10.558169, 9.059202], [-0.026988, 4.777971, 1.509867], [-0.026988, 4.777971, 4.529601], [-0.026988, 4.777971, 7.549335], [2.828288, 6.84339, 1.509867], [2.828288, 6.84339, 4.529601], [2.828288, 6.84339, 7.549335], [2.828288, 6.84339, 10.569069], [0.164931, 1.830155, 12.031102], [0.164931, 1.830155, 14.955169], [0.164931, 1.830155, 17.879236], [2.722509, 1.979024, 12.031102], [2.722509, 1.979024, 14.955169], [2.722509, 1.979024, 17.879236], [2.722509, 1.979024, -0.0], [0.031636, 5.846595, 12.031102], [0.031636, 5.846595, 14.955169], [0.031636, 5.846595, 17.879236], [2.769665, 5.774766, 12.031102], [2.769665, 5.774766, 14.955169], [2.769665, 5.774766, 17.879236], [2.769665, 5.774766, -0.0], [0.078792, 9.642337, 12.031102], [0.078792, 9.642337, 14.955169], [0.078792, 9.642337, 17.879236], [2.636369, 9.791207, 12.031102], [2.636369, 9.791207, 14.955169], [2.636369, 9.791207, 17.879236], [2.636369, 9.791207, -0.0], [4.213807, 0.07129, 10.569069], [4.213807, 0.07129, 13.493136], [4.213807, 0.07129, 16.417203], [4.213807, 0.07129, 19.34127], [1.549277, 3.73314, 13.493136], [1.549277, 3.73314, 16.417203], [1.549277, 3.73314, 19.34127], [4.065857, 3.868992, 10.569069], [4.065857, 3.868992, 13.493136], [4.065857, 3.868992, 16.417203], [4.065857, 3.868992, 19.34127], [-1.264556, 7.75237, 13.493136], [-1.264556, 7.75237, 16.417203], [-1.264556, 7.75237, 19.34127], [1.252024, 7.888222, 10.569069], [1.252024, 7.888222, 13.493136], [1.252024, 7.888222, 16.417203], [1.252024, 7.888222, 19.34127], [-1.412506, 11.550071, 13.493136], [-1.412506, 11.550071, 16.417203], [-1.412506, 11.550071, 19.34127], [2.890907, 3.911079, 12.031102], [2.890907, 3.911079, 14.955169], [2.890907, 3.911079, 17.879236], [-0.089606, 7.710282, 12.031102], [-0.089606, 7.710282, 14.955169], [-0.089606, 7.710282, 17.879236], [-0.089606, 7.710282, -0.0], [1.346047, 1.796006, 10.569069], [1.346047, 1.796006, 13.493136], [1.346047, 1.796006, 16.417203], [1.346047, 1.796006, 19.34127], [1.455253, 9.825356, 13.493136], [1.455253, 9.825356, 16.417203], [1.455253, 9.825356, 19.34127], [4.271743, 1.048591, 12.031102], [4.271743, 1.048591, 14.955169], [4.271743, 1.048591, 17.879236], [-1.470443, 10.57277, 12.031102], [-1.470443, 10.57277, 14.955169], [-1.470443, 10.57277, 17.879236], [-1.470443, 10.57277, -0.0], [-0.021691, 4.749817, 10.569069], [-0.021691, 4.749817, 13.493136], [-0.021691, 4.749817, 16.417203], [-0.021691, 4.749817, 19.34127], [2.822992, 6.871544, 13.493136], [2.822992, 6.871544, 16.417203], [2.822992, 6.871544, 19.34127]]}, "structure_after_relaxing_A": {"symbols": ["O", "O", "O", "O", "O", "O", "O", "O", "O", "O", "O", "O", "O", "O", "O", "O", "O", "O", "O", "O", "O", "O", "O", "O", "O", "O", "O", "O", "O", "O", "O", "O", "O", "O", "O", "O", "O", "O", "O", "O", "O", "O", "Al", "Al", "Al", "Al", "Al", "Al", "Al", "Ga", "Ga", "Ga", "Ga", "Ga", "Ga", "Ga", "Ga", "Ga", "Ga", "Ga", "Ga", "Ga", "Ga", "Ga", "Ga", "Ga", "Ga", "Ga", "Ga", "Ga", "O", "O", "O", "O", "O", "O", "O", "O", "O", "O", "O", "O", "O", "O", "O", "O", "O", "O", "O", "O", "O", "O", "O", "O", "O", "O", "O", "O", "O", "O", "O", "O", "O", "O", "O", "O", "O", "O", "O", "O", "O", "O", "Al", "Al", "Al", "Al", "Al", "Al", "Al", "Al", "Al", "Al", "Al", "Al", "Al", "Al", "Al", "Al", "Al", "Al", "Al", "Al", "Al", "Ga", "Ga", "Ga", "Ga", "Ga", "Ga", "Ga"], "cell": [[5.69, 0.0, 0.0], [-2.888699, 11.621361, 0.0], [0.0, 0.0, 20.803304]], "positions": [[0.17046, 1.924545, -0.043007], [0.146179, 1.958314, 3.011653], [0.138224, 1.970981, 6.039468], [0.184396, 1.928588, 9.118656], [2.708213, 2.066561, 3.018915], [2.715128, 2.075126, 6.039468], [2.696789, 2.049805, 9.095408], [0.019765, 5.835293, 0.032829], [0.012737, 5.823073, 3.023937], [0.010357, 5.813439, 6.039468], [0.015875, 5.819763, 9.04652], [2.787675, 5.802897, 3.023454], [2.790944, 5.807923, 6.039468], [2.780304, 5.790816, 9.043453], [0.059292, 9.611693, -0.018178], [0.091003, 9.554452, 3.024278], [0.086173, 9.546236, 6.039468], [0.092572, 9.568154, 9.048968], [2.662814, 9.658525, 3.015169], [2.663077, 9.65038, 6.039468], [2.667986, 9.682681, 9.060121], [4.214732, 0.047456, 1.518998], [4.220943, 0.028888, 4.529601], [4.229842, 0.04692, 7.558006], [1.574263, 3.829058, 1.514829], [1.580985, 3.848934, 4.529601], [1.576375, 3.83802, 7.553139], [1.558116, 3.767096, 10.559292], [4.061469, 3.895646, 1.523638], [4.058752, 3.914567, 4.529601], [4.060789, 3.895929, 7.548431], [-1.261847, 7.729095, 1.525241], [-1.257451, 7.706794, 4.529601], [-1.258858, 7.707573, 7.54273], [-1.263178, 7.730426, 10.531625], [1.228674, 7.804315, 1.501913], [1.220315, 7.772428, 4.529601], [1.222709, 7.779622, 7.549914], [-1.426609, 11.543507, 1.459039], [-1.419642, 11.592473, 4.529601], [-1.412821, 11.594464, 7.544725], [-1.412227, 11.598378, 10.599535], [2.901262, 3.95106, 0.031966], [2.913124, 3.967916, 3.023439], [2.919963, 3.978057, 6.039468], [2.906416, 3.952536, 9.046937], [-0.117407, 7.659509, 3.027868], [-0.118663, 7.643304, 6.039468], [-0.111529, 7.661867, 9.040859], [1.330169, 1.849822, 1.494565], [1.334558, 1.887987, 4.529601], [1.327795, 1.878397, 7.562557], [1.482025, 9.763788, 1.488989], [1.466742, 9.733375, 4.529601], [1.469364, 9.750081, 7.552451], [1.480179, 9.785014, 10.573444], [4.265262, 1.057046, -0.005069], [4.256136, 1.06925, 3.027785], [4.256907, 1.063192, 6.039468], [4.270007, 1.080246, 9.072475], [-1.452328, 10.564326, 3.009049], [-1.455606, 10.558169, 6.039468], [-1.446224, 10.587063, 9.072731], [-0.028418, 4.774842, 1.52521], [-0.026988, 4.777971, 4.529601], [-0.030783, 4.775401, 7.544372], [2.828976, 6.850664, 1.526688], [2.828288, 6.84339, 4.529601], [2.82674, 6.845641, 7.545175], [2.82874, 6.849676, 10.53286], [0.168155, 1.860615, 12.034661], [0.164931, 1.830155, 14.955169], [0.164622, 1.836504, 17.874977], [2.729026, 2.001557, 12.021409], [2.722509, 1.979024, 14.955169], [2.725778, 1.985884, 17.884781], [2.696944, 2.041891, -0.018459], [0.022442, 5.831572, 12.014934], [0.031636, 5.846595, 14.955169], [0.028848, 5.841989, 17.883833], [2.773734, 5.780629, 12.017506], [2.769665, 5.774766, 14.955169], [2.771392, 5.784113, 17.884484], [2.777773, 5.794875, 0.032621], [0.058826, 9.619114, 12.063502], [0.078792, 9.642337, 14.955169], [0.073653, 9.633121, 17.879561], [2.677353, 9.763425, 12.087636], [2.636369, 9.791207, 14.955169], [2.643044, 9.777673, 17.871045], [2.664341, 9.757414, -0.044016], [4.219493, 0.076264, 10.597735], [4.217099, 0.074172, 13.488954], [4.213807, 0.07129, 16.417203], [4.207916, 0.024358, 19.291189], [1.55218, 3.739509, 13.494657], [1.549277, 3.73314, 16.417203], [1.555428, 3.762358, 19.332597], [4.059732, 3.894061, 10.532068], [4.065123, 3.870784, 13.48635], [4.065857, 3.868992, 16.417203], [4.060657, 3.891675, 19.357411], [-1.262656, 7.733752, 13.49075], [-1.264556, 7.75237, 16.417203], [-1.261555, 7.733029, 19.355947], [1.231322, 7.809973, 10.553786], [1.248724, 7.879795, 13.494296], [1.252024, 7.888222, 16.417203], [1.246909, 7.872207, 19.346794], [-1.405155, 11.567287, 13.501237], [-1.412506, 11.550071, 16.417203], [-1.414443, 11.567329, 19.348383], [2.898041, 3.93046, 12.014341], [2.890907, 3.911079, 14.955169], [2.892498, 3.928204, 17.887046], [-0.103425, 7.686356, 12.017802], [-0.089606, 7.710282, 14.955169], [-0.095504, 7.699599, 17.883968], [-0.107039, 7.68504, 0.031664], [1.358899, 1.848066, 10.579218], [1.347932, 1.811746, 13.498445], [1.346047, 1.796006, 16.417203], [1.358849, 1.82583, 19.32024], [1.451308, 9.815898, 13.506799], [1.455253, 9.825356, 16.417203], [1.450937, 9.790512, 19.323969], [4.27872, 1.074794, 12.042317], [4.271743, 1.048591, 14.955169], [4.273342, 1.053963, 17.87013], [-1.456395, 10.58747, 12.044646], [-1.470443, 10.57277, 14.955169], [-1.470732, 10.576039, 17.884361], [-1.461511, 10.566131, -0.006986], [-0.021048, 4.755423, 10.533809], [-0.021994, 4.752107, 13.488184], [-0.021691, 4.749817, 16.417203], [-0.021558, 4.756871, 19.358897], [2.819229, 6.868525, 13.487597], [2.822992, 6.871544, 16.417203], [2.821308, 6.869412, 19.357277]]}}, "run_times": ["r²SCAN relaxation of a strained layer in the DFT code, 2 runs (20 atoms): 16 to 33 s each on 16 vCPUs (AMD EPYC, Intel Xeon).", "r²SCAN bands and permittivity of a strained layer in the DFT code, 2 runs (20 atoms): 47 to 101 s each on 16 vCPUs (AMD EPYC, Intel Xeon).", "r²SCAN, HSE06, dielectric-dependent hybrid and spin–orbit levels of a strained layer in the DFT code, 2 runs (20 atoms): 58 to 236 s each on 16 vCPUs (AMD EPYC).", "r²SCAN relaxation of the superlattice (140 atoms): 70 s on 16 vCPUs (AMD EPYC)."]}